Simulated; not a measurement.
{"formula": "RbSr2SbCl8", "space_group": "P2/m", "property": "Mössbauer parameters", "of": {"nucleus": "121Sb"}, "method": {"name": "r²SCAN+rVV10", "program": "dft", "known_error": "In our tests its isomer shifts missed 16 measured ones by 0.5 mm/s on average, and its quadrupole couplings missed 83 measured ones of various elements, three of them Sb's, by 10% in the median."}, "notes": ["The parameters are for atoms at rest. Velocities are for the γ ray of 37.13 keV. The coupling is eQVzz, for the ground level's tabulated quadrupole moment Q of −543 mb (Stone, IAEA, INDC(NDS)-0833, 2021).", "The isomer shift is against InSb, from the density at the nucleus by a straight line that is fitted to the measured shifts of 16 sites. In our tests that line put InSb itself at +0.47 mm/s, and not at zero. How well it ranks similar crystals hasn't been tested.", "Spin–orbit coupling is left out, which can move the gradients at and beside Sb. In our tests it moved some heavy elements' by next to nothing, and Bi's in Bi₂Se₃ by over half.", "The remaining notes are on the crystal's structure and ground state.", "The gap of a halide in r²SCAN+rVV10 is typically 25 to 35% too narrow, by our tests.", "With spin–orbit coupling a gap in r²SCAN+rVV10 is usually too narrow, so it needn't be nearer the real one than the gap without."], "values": {"sites": {"Sb": {"isomer_shift_mm_per_s": -10.79, "quadrupole_coupling_mm_per_s": -2.64, "Vzz_1e21_V_per_m2": 6.01, "asymmetry": 0.14, "Vzz_axis": "towards a neighbouring Cl"}}}, "structure": {"cell": {"a": 6.597, "b": 9.038, "c": 6.381, "beta": 89.57}, "sites": [["Rb", "1a", 0, 0, 0], ["Sr", "2l", 0.5, 0.2496, 0.5], ["Sb", "1b", 0, 0.5, 0], ["Cl", "2m", 0.2547, 0, 0.5923], ["Cl", "2n", 0.2384, 0.5, 0.6502], ["Cl", "4o", 0.2474, 0.2907, 0.1336]], "relaxed_in": "r²SCAN+rVV10", "starting_structure": "a calculated one from the Alexandria database"}, "ground_state": {"method": "r²SCAN+rVV10", "program": "dft", "energy_above_hull_meV_per_atom": 102, "magnetic_order": "none"}, "notes_on_the_results": {"notes": ["By Löwdin's projections, Sb's valence shell holds 1.95 s and 1.87 p electrons, of which the p orbital along the axis of Vzz holds 0.61 electrons, and the two across it 0.63 each on average. These counts move charge from anions to cations, so they compare only between sites with like neighbours, and to about 0.03 electron. In our tests an imbalance of under 0.2 electron followed the gradient poorly. In a few test crystals an s electron was worth about −19 mm/s of shift, and a p electron +1."]}, "run_times": {"this_property": ["r²SCAN+rVV10 single point with electric field gradients (12 atoms, 96 k-points): 5 s on 16 vCPUs (AMD EPYC).", "r²SCAN+rVV10 single point (12 atoms, 96 k-points): 8 s on 16 vCPUs (AMD EPYC).", "Together these used 3.5 vCPU-minutes."]}}